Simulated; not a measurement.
{"formula": "WPdPt4", "space_group": "Pmmm", "property": "optical response and colour of a metal", "method": {"name": "r²SCAN", "program": "dft", "known_error": "In our tests on 21 metals, its reflectance near 633 nm missed the measured one by 4 percentage points in the median, but by 19 to 28 in copper, TiN and AuAl₂, and in an earlier test by 38 in VN."}, "notes": ["The spectrum is that of independent particles, without local fields or spin–orbit coupling. The free electrons' damping isn't calculated, but taken as 0.1 eV. The transitions between bands are smeared by 0.1 eV, and their lifetimes, which would smooth peaks and dips, are left out.", "A reflectance is a flat surface's at normal incidence, and the colour is that of its mirror reflection in daylight. They and ε are means over polarisations. The film is free-standing and has that mean ε, and the sunlight is AM1.5G. The sphere is far smaller than the wavelength, and a value for a range is a mean over photon energy.", "The lowest plasmon is taken as the first energy at which ε₁ rises through zero with an ε₂ under 2, or under 5 if that zero is sharp."], "values": {"unscreened_plasma_energy_of_free_electrons_eV": 5.35, "least_unscreened_plasma_energy_over_polarisations_eV": 3.26, "polarisation_of_plasmon_and_onset": "along a", "lowest_plasmon_eV": null, "interband_onset_eV": null, "reflectance_percent": {"450 nm": 66, "550 nm": 68, "633 nm": 68, "650 nm": 68}, "permittivity_at_633_nm": {"ε1": -9.0, "ε2": 38}, "interband_ε2": {"0.5 eV": 98, "0.75 eV": 70, "1 eV": 64, "1.25 eV": 51, "1.5 eV": 47, "2 eV": 37, "3 eV": 20, "5 eV": 6.5}, "plasmonic_quality_−ε1/ε2_at_633_nm": 0.24, "colour_CIELAB": {"L*": 86, "a*": 0, "b*": 1, "C*": 1}, "sunlight_absorbed_by_an_opaque_piece_percent": 30, "daylight_through_a_10_nm_film_percent": 11, "width_of_hyperbolic_range_eV": 0.0, "absorption_of_a_small_sphere_in_water_um2_per_um3": {"400 to 700 nm": 9.1, "700 to 1350 nm": 2.6}, "mean_interband_ε2_from_800_to_2500_nm": 63}, "structure": {"cell": {"a": 2.762, "b": 3.982, "c": 8.292}, "sites": [["W", "1a", 0, 0, 0], ["Pd", "1h", 0.5, 0.5, 0.5], ["Pt", "2q", 0, 0, 0.3276], ["Pt", "2t", 0.5, 0.5, 0.1616]], "relaxed_in": "r²SCAN", "starting_structure": "a calculated one from the Alexandria database"}, "ground_state": {"method": "r²SCAN", "program": "dft", "energy_above_hull_meV_per_atom": 26, "magnetic_order": "none"}, "notes_on_the_results": {"notes": ["The free electrons' plasma energy is 5.35 eV (7.4 along a, 4.6 along b and 3.3 along c). The plasmon is given for light polarised along a, where the crystal conducts best. That polarisation's ε₁ first rises through zero at 11.74 eV, but with an ε₂ of 2.7 that is too damped to count as a plasmon. With such a loss a zero counts only if its width is under a fifth of its energy, and this one's width is 6.88 eV. That polarisation has no plasmon up to 24 eV.", "For light polarised along a, the ε₂ of the transitions between bands is already over 1 at 0.3 eV, the lowest energy that is looked at, so no onset is given.", "The absorption of a small sphere of it in water has no strong, clear peak between 0.5 and 5 eV, but rises to 79 μm² per μm³ by 5 eV. The sphere's plasmon needs ε₁ near −3.5 and a small ε₂.", "From 0.39 eV to 1.55 eV, ε₁ is negative for one polarisation and positive for another, and that is the widest of several such stretches. But to count as hyperbolic it has to be larger in size than ε₂ in both, and no such range is 0.05 eV wide. Within that stretch it comes nearest at 1.20 eV, where ε is −44 + 50i along a, −9.3 + 54i along b and 25 + 58i along c."]}, "run_times": {"this_property": ["r²SCAN single point with independent-particle optics (6 atoms, 640 k-points, 320-point k-mesh for the optics, 115 bands, k·p interpolation between the k-points): 4.0 min on 4 vCPUs (Intel Xeon)."]}}